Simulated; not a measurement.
{"formula": "GaAl(BO3)2", "space_group": "R-3", "property": "elastic stiffness", "method": {"name": "r²SCAN, from the stresses under strains of about 1% with the atoms relaxed, at 0 K", "program": "dft", "known_error": "In our tests of r²SCAN on semiconductors and insulators without moments, the bulk modulus was typically 6% from the measured one (167 crystals), and the shear modulus 4%, mostly too high (57)."}, "notes": ["The constants are the independent ones, in Voigt's notation, with x along a and y in the plane of a and b.", "The first three moduli are a polycrystal's, as Hill's means of Reuss's and Voigt's bounds, and they give the sound speeds and the Debye temperature. The hydrostatic bulk modulus is a single crystal's, in the limit of zero pressure. The minimum conductivity is Cahill's estimate of what vibrations alone would carry in the same solid fully disordered, at high temperature, and isn't the crystal's.", "An elastically stable crystal can still have unstable vibrations.", "The remaining notes are on the crystal's structure and ground state.", "The gap in r²SCAN is typically 20 to 30% too narrow, by our tests."], "structure": {"cell": {"a": 4.519, "c": 13.97}, "sites": [["Ga", "3a", 0, 0, 0], ["Al", "3b", 0, 0, 0.5], ["B", "6c", 0, 0, 0.2482], ["O", "18f", 0.0094, 0.3092, 0.2482]], "relaxed_in": "r²SCAN", "starting_structure": "a calculated one from the Alexandria database"}, "values": {"bulk_modulus_GPa": 221, "shear_modulus_GPa": 134, "young_modulus_GPa": 334, "poisson_ratio": 0.25, "elastically_stable": true, "elastic_constants_GPa": {"C11": 495, "C12": 158, "C13": 104, "C33": 323, "C44": 105, "C14": 20.6, "C15": 1.1}, "density_g_per_cm3": 4.32, "hydrostatic_bulk_modulus_GPa": 214, "bulk_modulus_bounds_GPa": [214, 227], "shear_modulus_bounds_GPa": [129, 139], "universal_anisotropy_index": 0.45, "bulk_over_shear_modulus": 1.65, "young_moduli_along_x_y_z_GPa": [421, 421, 290], "linear_compressibilities_along_x_y_z_per_TPa": [1.16, 1.16, 2.35], "longitudinal_sound_speed_km_per_s": 9.61, "transverse_sound_speed_km_per_s": 5.56, "mean_sound_speed_km_per_s": 6.17, "debye_temperature_K": 910, "minimum_lattice_thermal_conductivity_W_per_m_K": 2.8}, "ground_state": {"method": "r²SCAN", "program": "dft", "energy_above_hull_meV_per_atom": 0, "magnetic_order": "none"}, "run_times": {"this_property": ["r²SCAN relaxation in a fixed cell for the elastic constants, 4 runs (10 atoms, 245 k-points, 4 steps): 9 to 11 s each on 16 vCPUs (AMD EPYC), summing to 40 s."]}}